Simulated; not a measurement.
{"formula": "RbMgF3", "space_group": "P6_3/mmc", "property": "point defect", "of": {"defect": "interstitial Mg"}, "method": {"name": "HSE06 supercell at one k-point, with the atoms held where r²SCAN left them after a search in PBEsol, and corrected for its size", "program": "VASP 6.6.1, with our DFT code for the band gap and the permittivities, and pydefect 0.10.1 for the correction"}, "notes": ["Charges from +2 to 0 were calculated, in a supercell of 90 atoms whose images lie 10.1 Å apart. There, at one mean-value k-point, away from Γ, VASP relaxed seven defect structures with PBEsol, and then, with r²SCAN, the best at each charge that the defect held. A relaxation stops, often at its first step in the second functional, once it is predicted to gain under 4 meV more in the first or 8 meV in the second, and that gain is counted. One that runs out of steps may have up to 50 meV left. The size correction (after Kumagai and Oba) uses a static permittivity of 5.6 to 6.0 by axis.", "Only its likeliest places were calculated, so a lower one may have been missed. Only the nearest neighbours are listed, so longer bonds may be left out.", "The remaining notes are on the crystal's structure and ground state.", "The gap of a halide in r²SCAN is typically 25 to 35% too narrow, by our tests."], "caution": "Some of these results are doubtful; see the notes after them.", "structure": {"cell": {"a": 5.827, "c": 14.191}, "sites": [["Rb", "2b", 0, 0, 0.25], ["Rb", "4f", "1/3", "2/3", 0.0977], ["Mg", "2a", 0, 0, 0], ["Mg", "4f", "1/3", "2/3", 0.6528], ["F", "6h", 0.5202, 0.0404, 0.25], ["F", "12k", 0.1659, 0.3318, 0.5797]], "relaxed_in": "r²SCAN", "starting_structure": "a calculated one from the Materials Project"}, "values": {"host_band_gap_eV": 9.3, "stable_charges": [2, 1, 0], "further_charges_may_be_stable": true, "transition_levels": [{"charges": "+2/+1", "above_valence_band_eV": 6.84, "below_conduction_band_eV": 2.46}, {"charges": "+1/0", "above_valence_band_eV": 7.98, "below_conduction_band_eV": 1.32}]}, "ground_state": {"method": "r²SCAN", "program": "our DFT code", "energy_above_hull_meV_per_atom": 0, "magnetic_order": "none"}, "notes_on_the_results": {"notes": ["VASP then ran HSE06 on three of the defect's structures and on the perfect cell, with the atoms held. Those are the states that were stable in r²SCAN or might become so, and the hybrid hasn't tested any other charge. The valence-band top is the perfect cell's highest level, moved by r²SCAN's step from its k-point to the true top, and the gap of 9.3 eV is HSE06's by our DFT code.", "As the Fermi level rises through the gap, the defect's charge goes from +2 to +1, then 0. (+2/+1) lies 6.84 eV above the valence-band top and 2.46 eV below the conduction-band bottom. (+1/0) lies 7.98 eV above the valence-band top and 1.32 eV below the conduction-band bottom. No negative state was found to be stable in the gap.", "Counting from the valence-band top, the study from r²SCAN's energies, in the same gap, has (+2/+1) at 6.80 eV; (+1/0) at 8.09 eV.", "At a charge of +2, it has 3 F at 1.79 Å. At a charge of +1, with one unpaired electron and 69% of the atoms' spin on one Rb and one Mg, it has 3 F at 1.87 Å, and one Rb atom has moved 0.9 Å away from it. At a charge of 0, it has 3 F at 1.92 Å, and one Rb atom has moved 1.0 Å away from it.", "No run was made at a negative charge, since the search stops where PBEsol shows no level of the defect's own for more electrons, so such a state isn't ruled out.", "HSE06 often makes so wide a gap too narrow, by a few tenths of an eV or, in the widest, by over 2 eV, so levels may lie further from one edge or both than is given, and one just inside the true gap may be missed.", "Another form of this crystal is 4 meV per atom lower, so this one may be unstable to a distortion that this supercell can't hold."], "on_the_method": {"known_error": "This sort of defect wasn't checked systematically, but donors' levels deeper than 0.1 eV were 0.3 eV from measured ones on average, and anion vacancies' 0.5 eV."}}, "run_times": {"this_property": ["Our DFT code, r²SCAN single point (30 atoms, 32 k-points): 17 s on 4 vCPUs (AMD EPYC).", "Our DFT code, HSE06 single point (30 atoms, 32 k-points): 97 s on 16 vCPUs (AMD EPYC).", "Our DFT code, r²SCAN single point with band energies (30 atoms, 50 k-points, bands at 4 k-points): 20 s on 4 vCPUs (AMD EPYC).", "Our DFT code, r²SCAN DFPT Γ-point phonons, permittivity and Born charges with their ground state (30 atoms, 32 k-points, further k-points of its own for the field's response): 47 s on 16 vCPUs (AMD EPYC).", "pydefect, finite-size charge corrections, 9 runs: 2 to 3 s each on 4 vCPUs, summing to 24 s.", "Its runs, timed or not, include those on the perfect crystal, and the semilocal search for the defect's structures."]}}